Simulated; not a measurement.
{"material": "amorphous Ge₃₀Sb₁₀Se₆₀", "family": "selector and phase-change alloys", "design": {"base": "Se", "second": "Sb", "second_percent": 10, "third": "Ge", "third_percent": 30, "fourth": null, "fourth_percent": 0}, "nominal_atomic_percent": {"Ge": 30.0, "Sb": 10.0, "Se": 60.0}, "method": "One cell of this glass, which learned potentials quenched from the melt and DFT then relaxed. One cell's values scatter about the glass's. The melts were cooled under a load, which was chosen to bring six trial glasses near their measured densities. So fast a quench leaves more disorder than a real glass has, and the composition may really crystallise or unmix. VASP then calculated the cells in r²SCAN+rVV10 at one k-point, without spin. A cell counts as relaxed if no force is over 0.15 eV/Å. A learned potential proposes how the ions follow a strain or a field, and directions in which it slides are pinned. That can leave one cell's modulus a fifth too high. The moduli are Voigt's averages, an upper bound. Neighbours are counted within 0.4 Å of the sum of their covalent radii but not across four-membered rings, and their means are over the atoms. The mean bond length averages each kind of bond's median. The formation energy is from the elements' crystals and molecules, whose runs had their own cutoff and k-meshes, with no correction. The electrons' responses are plain r²SCAN's. The spectrum is of independent electrons on a finer mesh, with the empty bands raised by HSE06's shift. Tauc's line is fitted where α is 100,000 to 400,000 per cm. The index is at 1550 nm, from that spectrum alone. The index leaves out the defects' absorption, below the Tauc gap or under 0.25 eV in r²SCAN. A nearly gapless cell's index can be a fifth from the others'.", "check_against_measurements": {"summary": "Against measurements on chalcogenide films and glasses, this method's mean error, and its root-mean-square error in a change, were: density 3% low and 4% (32 cases, and 1 with no value); Young's modulus 14% low and 20% (32 cases); index 7% high and 11% (18 cases); dielectric constant κ 4% high and 24% (8 cases, and 2 with no value); Tauc gap 22% low and 29% (27 cases). Over amorphous materials of all sorts, they were 1% high and 2% for 50 bond lengths, and 1% high and 13% for 53 coordination numbers. Between like materials the Tauc gap did no better than predicting no change. There were too few cases to judge dielectric constant κ. No formation energy or thermal conductivity was compared.", "properties": {"density": {"bar": "met", "least_change_taken_as_resolved": "10%"}, "Young's modulus": {"bar": "missed, with an error in a change of 20%, against a bar of 13% and 44% for predicting no change", "least_change_taken_as_resolved": "22%"}, "refractive index": {"bar": "missed, with an error in a change of 11%, against a bar of 3.5% and 22% for predicting no change", "least_change_taken_as_resolved": "13%"}, "mean bond length": {"bar": "missed, with an error in a change of 2.7% among films, against a bar of 2% and 22% for predicting no change", "least_change_taken_as_resolved": "4%"}, "mean coordination number": {"bar": "missed, with an error in a change of 13% (15% among films), against a bar of 10% and 69% for predicting no change", "least_change_taken_as_resolved": "17%"}}, "failed": {"Tauc gap, between like materials": "an error in a change of 29%, against a bar of 9% and 24% for predicting no change"}}, "atoms_in_the_cell": {"Ge": 30, "Sb": 10, "Se": 60}, "density_g_per_cm3": 4.677, "youngs_modulus_gpa": 18.926, "mean_coordination": 2.66, "mean_bond_length_angstrom": 2.453, "formation_energy_ev_per_atom": -0.171, "refractive_index": 2.973, "tauc_gap_ev": 1.352, "bulk_modulus_gpa": 15.882, "shear_modulus_gpa": 7.271, "electronic_dielectric_constant": 8.575, "hse06_gap_between_levels_at_gamma_ev": 0.937, "failures": ["It gave no ions' response. The learned potential, which proposes the ions' moves, kept sliding into other minima."], "structure_from_the_learned_potential": {"cubic_cell_side_angstrom": 14.186, "positions_angstrom": {"Ge": [[2.072, 1.41, 7.1], [3.625, 10.042, 8.789], [9.943, 1.699, 3.338], [10.451, 11.685, 12.207], [7.767, 6.013, 13.259], [13.872, 3.984, 0.71], [13.456, 1.816, 12.056], [11.721, 8.184, 4.247], [5.47, 12.56, 6.914], [3.797, 11.681, 11.675], [5.12, 10.75, 14.098], [2.98, 6.73, 0.559], [6.967, 3.216, 1.657], [7.976, 4.954, 9.909], [9.165, 13.115, 6.039], [0.242, 12.96, 2.352], [4.227, 4.536, 11.561], [7.312, 9.116, 5.687], [11.907, 12.898, 10.516], [1.421, 7.308, 8.082], [4.063, 7.295, 4.53], [12.031, 4.762, 5.556], [12.09, 13.761, 0.413], [8.467, 7.713, 7.525], [1.727, 7.354, 11.62], [6.726, 8.271, 2.201], [8.929, 8.642, 10.789], [11.973, 3.264, 8.932], [3.018, 13.964, 4.686], [7.114, 12.917, 12.247]], "Sb": [[6.024, 5.742, 7.071], [13.625, 10.016, 11.385], [4.217, 1.758, 0.317], [6.429, 0.72, 4.211], [8.476, 1.029, 9.869], [3.222, 4.112, 9.068], [0.666, 6.182, 4.047], [13.401, 10.831, 5.563], [12.577, 1.311, 7.166], [11.212, 5.845, 1.486]], "Se": [[9.516, 6.219, 11.593], [13.371, 8.221, 5.968], [6.628, 7.492, 9.081], [8.642, 5.262, 7.367], [8.547, 3.986, 0.036], [7.157, 0.36, 6.787], [9.924, 3.129, 10.349], [12.979, 7.705, 2.255], [7.951, 3.294, 3.837], [5.234, 13.388, 10.865], [0.795, 2.113, 13.882], [12.747, 11.109, 9.194], [6.012, 6.366, 3.43], [8.212, 7.993, 0.352], [2.094, 5.171, 12.593], [5.146, 9.744, 11.971], [11.444, 1.456, 13.256], [4.671, 9.368, 1.733], [10.237, 8.709, 8.654], [1.967, 0.395, 2.665], [7.073, 11.973, 0.268], [6.598, 0.914, 1.136], [1.638, 8.584, 13.595], [1.592, 4.815, 1.896], [13.612, 3.702, 10.624], [3.808, 1.878, 5.491], [13.97, 14.091, 10.743], [11.849, 5.409, 7.966], [10.584, 2.426, 5.768], [5.565, 6.383, 12.461], [12.372, 14.139, 2.761], [8.478, 11.587, 10.861], [0.369, 2.905, 6.399], [13.868, 7.617, 10.361], [5.59, 3.499, 8.186], [5.091, 2.451, 12.165], [11.048, 9.381, 12.263], [12.281, 3.677, 2.466], [11.116, 10.486, 4.307], [10.466, 13.852, 8.854], [2.767, 1.56, 9.361], [1.667, 13.308, 6.526], [8.334, 0.731, 12.435], [8.605, 13.579, 3.595], [1.85, 9.533, 7.176], [10.216, 6.398, 4.574], [2.922, 5.644, 5.739], [0.811, 10.964, 3.464], [3.256, 12.214, 13.93], [12.703, 5.455, 13.497], [7.604, 11.183, 6.911], [14.147, 12.632, 14.178], [8.129, 9.65, 3.505], [2.034, 11.372, 10.189], [3.351, 7.592, 9.856], [4.724, 3.966, 1.618], [4.913, 12.514, 4.369], [2.265, 8.063, 3.143], [4.913, 9.093, 5.865], [10.248, 12.278, 0.317]]}}, "structure_relaxed_by_dft": {"cubic_cell_side_angstrom": 14.241, "positions_angstrom": {"Ge": [[2.09, 1.455, 7.151], [3.614, 9.903, 8.521], [10.13, 1.611, 3.545], [10.754, 11.669, 12.507], [7.671, 6.049, 13.261], [13.949, 3.966, 0.809], [13.573, 1.786, 12.199], [11.724, 8.23, 4.429], [5.512, 12.56, 6.917], [3.965, 11.875, 11.278], [4.993, 10.892, 13.881], [3.009, 6.891, 0.717], [7.094, 3.274, 1.708], [7.655, 5.084, 9.822], [9.138, 13.06, 6.146], [0.217, 12.94, 2.473], [4.203, 4.465, 11.649], [7.195, 9.045, 5.372], [12.016, 12.932, 10.719], [1.328, 7.295, 8.106], [3.968, 7.523, 4.491], [12.324, 5.302, 5.945], [12.156, 13.888, 0.599], [8.941, 7.567, 7.286], [1.734, 7.244, 11.664], [6.592, 8.555, 2.028], [8.254, 8.514, 10.436], [12.019, 3.212, 9.107], [3.028, 14.102, 4.665], [7.327, 12.785, 12.107]], "Sb": [[6.42, 5.369, 6.698], [13.95, 10.106, 11.49], [4.315, 1.785, 0.405], [6.5, 0.778, 4.308], [8.689, 1.203, 9.906], [3.299, 4.162, 9.112], [0.652, 6.155, 4.044], [12.954, 11.664, 5.643], [12.614, 1.241, 7.273], [11.259, 5.807, 1.636]], "Se": [[9.308, 6.462, 11.568], [13.252, 7.722, 6.172], [6.569, 7.253, 8.631], [8.831, 4.831, 7.583], [8.492, 4.001, 14.135], [7.145, 0.32, 6.891], [10.151, 3.173, 10.674], [12.953, 7.716, 2.369], [8.155, 3.401, 3.833], [5.672, 13.337, 10.48], [0.818, 2.091, 14.046], [12.842, 11.158, 9.363], [5.912, 6.648, 3.308], [8.11, 8.033, 0.27], [2.085, 5.064, 12.649], [5.123, 9.845, 11.775], [11.535, 1.446, 13.359], [4.456, 9.492, 1.442], [10.199, 8.694, 9.034], [1.993, 0.349, 2.614], [6.96, 12.062, 0.123], [6.704, 0.964, 1.21], [1.607, 8.52, 13.632], [1.664, 4.778, 1.899], [13.762, 3.631, 10.725], [3.798, 1.967, 5.508], [14.09, 14.113, 10.886], [11.945, 5.465, 8.377], [10.566, 2.201, 5.973], [5.47, 6.39, 12.437], [12.38, 14.052, 3.012], [8.826, 11.223, 11.131], [0.333, 2.926, 6.517], [13.915, 7.647, 10.493], [5.615, 3.43, 8.208], [5.106, 2.378, 12.218], [11.732, 9.547, 12.77], [12.433, 3.692, 2.632], [11.008, 10.494, 4.399], [10.554, 13.822, 9.017], [2.858, 1.573, 9.394], [1.706, 13.412, 6.517], [8.541, 0.527, 12.381], [8.615, 13.625, 3.681], [1.612, 9.5, 7.199], [10.249, 6.358, 4.669], [2.943, 5.824, 5.751], [0.587, 11.14, 3.943], [3.266, 12.474, 13.485], [12.738, 5.409, 13.663], [7.551, 11.111, 6.829], [14.123, 12.675, 0.082], [7.827, 10.123, 3.188], [2.259, 11.625, 9.761], [3.329, 7.498, 9.886], [4.847, 4.025, 1.677], [4.966, 12.713, 4.288], [2.114, 8.13, 3.063], [4.721, 9.461, 5.534], [10.239, 12.474, 0.436]]}}, "run_times": ["melt and quench on a learned NEP in LAMMPS, and an anneal on PET-MAD-S 1.6, 6 runs (100 atoms): 784 to 917 s each on 4 vCPUs (AMD EPYC, Intel Xeon).", "r²SCAN+rVV10 relaxation in VASP, 6 runs (100 atoms): 1,057 to 1,632 s each on 16 vCPUs (AMD EPYC).", "r²SCAN response to a field in VASP, 4 runs (100 atoms): 1,348 to 2,447 s each on 16 vCPUs (AMD EPYC, Intel Xeon).", "r²SCAN+rVV10 force constants in VASP, 3 runs (100 atoms): 590 to 809 s each on 16 vCPUs (AMD EPYC, Intel Xeon).", "r²SCAN+rVV10 elastic constants in VASP, 6 runs (100 atoms): 814 to 1,536 s each on 16 vCPUs (AMD EPYC, Intel Xeon).", "HSE06 levels in VASP, 4 runs (100 atoms): 140 to 234 s each on 16 vCPUs (AMD EPYC, Intel Xeon).", "r²SCAN optical spectrum in VASP, 4 runs (100 atoms): 343 to 586 s each on 16 vCPUs (AMD EPYC, Intel Xeon).", "r²SCAN+rVV10 force constants in VASP, with no result: 280 s on 16 vCPUs (Intel Xeon)."]}